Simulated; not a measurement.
{"formula": "C17H16ClCuN3O2", "space_group": "P2_1", "property": "magnetic ground state among collinear orders", "method": {"name": "r²SCAN+rVV10", "program": "dft", "known_error": "On insulators without a U in our tests, it told rightly whether a magnet has a net moment or is an antiferromagnet in 124 of 135, missed measured ordered moments by 0.4 μB on average, and gave an order to 9 of 22 that really have none. Its competing phases and elements may have used any of our builds. Put on one zero, their energies agreed within 0.13 meV per atom in nine of ten, but about one magnetic run in fifty ended in another state."}, "notes": ["The moments are spins alone, and a site's is that within a sphere whose radius is about 0.4 of its atom's shortest bond.", "A label such as N1 counts that element's sites, in the structure's order.", "r²SCAN binds monovalent Cu in oxides too weakly against divalent Cu and the metal, by about 0.1 eV for each Cu atom in our test against measurement. So it makes Cu₂O unstable against CuO and Cu, though the real one is stable. r²SCAN binds monovalent Cu in halides too weakly against divalent Cu and the metal, by 0.3 to 0.5 eV for each Cu atom in our tests against measurement. So it makes the real CuCl, CuBr and CuI unstable, and halides with less Cu too stable.", "Without a U, the gap in r²SCAN+rVV10 of a compound with moments on an open d shell can be several times too narrow."], "caution": "Some of these results are doubtful; see the notes after them.", "values": {"magnetic_order": "ferromagnetic", "kind_of_order_is_decided_in_this_method": false, "net_moment_μB_per_formula_unit": 1.0, "magnetisation_T": 0.029, "site_moments_μB": {"N1": 0.05, "N2": 0.04, "Cu": 0.63, "O1": 0.05, "Cl": 0.07}, "list_of_orders": [{"order": "spins opposed in none of the Cu–Cu pairs at 5.72 Å, none at 8.61 Å and all at 8.94 Å", "energy_meV_per_magnetic_atom": 0.0}, {"order": "spins opposed in none of the Cu–Cu pairs at 5.72 Å, all at 8.61 Å and all at 8.94 Å", "energy_meV_per_magnetic_atom": 0.0}, {"order": "parallel spins", "energy_meV_per_magnetic_atom": 0}, {"order": "spins opposed in none of the Cu–Cu pairs at 5.72 Å, all at 8.61 Å and none at 8.94 Å", "energy_meV_per_magnetic_atom": 0.0}, {"order": "spins opposed in all of the Cu–Cu pairs at 5.72 Å, none at 8.61 Å and all at 8.94 Å", "energy_meV_per_magnetic_atom": 0.2}]}, "structure": {"cell": {"a": 8.939, "b": 7.414, "c": 12.096, "beta": 90.13}, "sites": [["N", "2a", 0.127, 0, 0.1959], ["N", "2a", 0.2138, 0.9443, 0.4025], ["N", "2a", 0.2794, 0.3732, 0.4392], ["H", "2a", 0.054, 0.5281, 0.9072], ["H", "2a", 0.0523, 0.4701, 0.2828], ["H", "2a", 0.0979, 0.1775, 0.9412], ["H", "2a", 0.1244, 0.5989, 0.1017], ["H", "2a", 0.1874, 0.0695, 0.4315], ["H", "2a", 0.1859, 0.3442, 0.4841], ["H", "2a", 0.2619, 0.0397, 0.6135], ["H", "2a", 0.272, 0.824, 0.6696], ["H", "2a", 0.3009, 0.7066, 0.4685], ["H", "2a", 0.366, 0.2308, 0.9735], ["H", "2a", 0.3813, 0.8236, 0.308], ["H", "2a", 0.3874, 0.6404, 0.0505], ["H", "2a", 0.426, 0.046, 0.3502], ["H", "2a", 0.408, 0.0601, 0.8176], ["H", "2a", 0.4395, 0.2985, 0.5603], ["H", "2a", 0.4819, 0.1276, 0.1526], ["Cu", "2a", 0.0211, 0.8891, 0.3207], ["C", "2a", 0.0651, 0.0531, 0.1003], ["C", "2a", 0.0816, 0.7421, 0.5275], ["C", "2a", 0.1485, 0.1343, 0.0181], ["C", "2a", 0.169, 0.4905, 0.2618], ["C", "2a", 0.2106, 0.5614, 0.1603], ["C", "2a", 0.2348, 0.8217, 0.4973], ["C", "2a", 0.2739, 0.026, 0.2135], ["C", "2a", 0.2841, 0.4441, 0.3346], ["C", "2a", 0.3003, 0.1628, 0.0361], ["C", "2a", 0.309, 0.9049, 0.599], ["C", "2a", 0.3351, 0.9586, 0.3214], ["C", "2a", 0.3643, 0.1069, 0.1347], ["C", "2a", 0.3614, 0.5852, 0.1313], ["C", "2a", 0.4232, 0.354, 0.4787], ["C", "2a", 0.4372, 0.4692, 0.3075], ["C", "2a", 0.4755, 0.5396, 0.2038], ["C", "2a", 0.4758, 0.9104, 0.5995], ["O", "2a", 0.0215, 0.2481, 0.5476], ["O", "2a", 0.0619, 0.6733, 0.6189], ["Cl", "2a", 0.2013, 0.3292, 0.7566]], "relaxed_in": "r²SCAN+rVV10", "starting_structure": "a measured one from the Crystallography Open Database"}, "ground_state": {"method": "r²SCAN+rVV10", "program": "dft", "energy_above_hull_meV_per_atom": 193}, "notes_on_the_results": {"notes": ["By their coarse meshes of k-points, the list's energies can be several meV off.", "The lowest orders that were compared lie within 1 meV per magnetic atom of each other, so in this method the crystal would order only below about 10 K, if at all, unless other pairs of spins couple more strongly.", "The magnetic order is undecided, since the lowest states are too close to rank with confidence. One of them has opposed spins and no net moment, and the values are for another.", "This is the lowest state found from 11 collinear starts. The list's distances and energies, per Cu, are from rougher runs with fewer k-points, on the structure relaxed from parallel spins. With the full k-points, and relaxed only where that promised a gain, the best other state lies within 0.1 meV per Cu of it. The list leaves out further states, from +0.1 up."]}}